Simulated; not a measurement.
{"formula": "Bi2O3", "space_group": "R-3c", "property": "effective masses", "method": {"name": "r²SCAN without spin–orbit coupling or phonons, as the bare bands' conductivity masses, averaged over each edge's carriers at 300 K", "program": "The DFT code and BoltzTraP2 26.3.1", "known_error": "Without spin–orbit coupling, masses in compounds of Tl, Pb, Bi, Po or At can be far off, and in our tests on two lead chalcogenides were about four times the measured ones or more."}, "notes": ["A carrier's mass is the harmonic mean over directions.", "The distance to the next band is the least at one k-point, among the states within 0.1 eV of the edge.", "Spin–orbit coupling on its heavy atoms can change the masses markedly.", "Coordinates of k are in the reciprocal axes of the conventional cell.", "The remaining notes are on the crystal's structure and ground state.", "With spin–orbit coupling a gap in r²SCAN is usually too narrow, so it needn't be nearer the real one than the gap without."], "structure": {"cell": {"a": 6.368, "c": 13.802}, "sites": [["Bi", "12c", 0, 0, 0.1352], ["O", "18e", 0.2495, 0, 0.25]], "relaxed_in": "r²SCAN", "starting_structure": "a calculated one from the Alexandria database"}, "values": {"electron_mass_mₑ": 0.91, "electron_masses_by_direction_mₑ": {"in the ab plane": 0.86, "along c": 1.0}, "electron_density_of_states_mass_mₑ": 4.5, "effective_density_of_conduction_states_at_300_K_per_cm3": 2.4e+20, "conduction_bottom_at": "near k = (0, 0.57, 0.43)", "distance_to_the_next_conduction_band_eV": 0.06, "hole_mass_mₑ": 1.2, "hole_masses_by_direction_mₑ": {"in the ab plane": 0.92, "along c": 4.1}, "hole_density_of_states_mass_mₑ": 1.5, "effective_density_of_valence_states_at_300_K_per_cm3": 4.6e+19, "valence_top_at": "Γ", "distance_to_the_next_valence_band_eV": 0.38}, "ground_state": {"method": "r²SCAN", "program": "dft", "energy_above_hull_meV_per_atom": 44, "magnetic_order": "none"}, "notes_on_the_results": {"notes": ["The remaining notes are on the crystal's structure and ground state.", "The crystal lies 44 meV per atom above another structure of this formula, a measured one (COD 1526458) in space group P2_1/c.", "Without spin–orbit coupling, a wide gap in r²SCAN of an oxide of Bi is typically within about 10% of the measured edge of absorption."]}, "run_times": {"this_property": ["r²SCAN single point with band energies, 2 runs (10 atoms, 4×4×4 k-mesh): 5 s (bands at 1 k-point) and 9 s (bands at 44 k-points) on 4 vCPUs (AMD EPYC).", "r²SCAN single point with band energies, 5 runs (10 atoms, 4×4×4 k-mesh): from 7 s (bands at 262 k-points) to 10 s (bands at 320 k-points) on 16 vCPUs (AMD EPYC), summing to 43 s.", "BoltzTraP2, band interpolation and Boltzmann transport (10 atoms, 4 bands, 806 irreducible k-points): 35 s on 4 vCPUs (AMD EPYC).", "Together these used 15 vCPU-minutes."]}}